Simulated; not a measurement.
{"formula": "InCr3S5", "space_group": "C2/m", "property": "relaxed structure and formation energy", "method": {"name": "r²SCAN", "program": "dft", "known_error": "On compounds other than oxides and halides in our tests, it missed measured formation enthalpies by 0.06 eV per atom and volumes by 1.6% on average. Its competing phases and elements may have used any of our builds. Put on one zero, their energies agreed within 0.13 meV per atom in nine of ten, but about one magnetic run in fifty ended in another state."}, "notes": ["The hull is built from a list of measured and predicted phases of these elements, in the same method. Most of those were relaxed by a learned potential and then loosely by DFT, which in a few left the potential's cell as it was.", "In our tests the cohesive energies of 22 transition metals missed by 0.4 eV per atom on average, and a compound carries its elements' errors in proportion.", "A label such as Cr1 counts that element's sites, in the structure's order.", "Our list of phases has no other structure of this formula, so none was compared.", "Its gap is called direct or indirect in the zone of the magnetic cell, which is twice as large as the crystal's primitive cell and folds its bands.", "r²SCAN can choose the wrong magnetic order, or give one to a crystal that really has none."], "caution": "Some of these results are doubtful; see the notes after them.", "values": {"formation_energy_eV_per_atom": -0.948, "energy_above_hull_meV_per_atom": 2, "cohesive_energy_eV_per_atom": 4.02, "band_gap_eV": 1.02, "gap_is_direct": false, "least_direct_gap_eV": 1.09, "density_g_per_cm3": 4.16, "volume_Å3_per_atom": 19.14, "magnetic_order": "antiferromagnetic", "kind_of_order_is_decided_in_this_method": true, "net_moment_μB_per_formula_unit": 0.0, "dimensions_of_bonding": 3, "is_polar": false, "nearest_neighbours_Å": {"Cr–S": 2.35, "In–S": 3.02}, "neighbours": {"In": "6 S at 3.02 to 3.53 Å and 2 In at 3.48 Å [2 more S at 3.74 Å]", "Cr1 and Cr2": "6 S at 2.38 to 2.43 Å [CrS₆ octahedron, angles 86 to 94°]", "Cr3 and Cr4": "6 S at 2.35 to 2.52 Å and 1 Cr at 2.91 Å [CrS₆ octahedron, angles 84 to 96°]", "S1": "5 Cr (1 at 2.42, 2 at 2.45 and 2 at 2.52 Å)", "S2": "3 Cr (2 at 2.35 and 1 at 2.43 Å) and 1 In at 3.51 Å", "S3": "3 Cr (1 at 2.37 and 2 at 2.38 Å) and 2 In at 3.16 Å", "S4": "3 Cr (1 at 2.39 and 2 at 2.41 Å) and 2 In at 3.02 Å", "S5": "4 Cr (2 at 2.38, 1 at 2.40 and 1 at 2.43 Å) and 1 In at 3.53 Å"}, "shortest_distances_of_other_pairs_Å": {"In–Cr": 3.92}, "lowest_mixture_of_other_formulas": [{"formula": "Cr3S4", "space_group": "C2/m", "share_of_atoms": 0.778, "formation_energy_eV_per_atom": -1.019, "structure_is_from": "the Materials Project"}, {"formula": "InS", "space_group": "P6_3/mmc", "share_of_atoms": 0.222, "formation_energy_eV_per_atom": -0.707, "structure_is_by_analogy": true}], "energy_above_that_mixture_meV_per_atom": 2}, "structure": {"cell": {"a": 19.38, "b": 3.485, "c": 12.017, "beta": 121.88}, "sites": [["In", "4i", 0.2283, 0, 0.3116], ["Cr", "2a", 0, 0, 0], ["Cr", "2c", 0, 0, 0.5], ["Cr", "4i", 0.3362, 0, 0.1127], ["Cr", "4i", 0.4869, 0, 0.728], ["S", "4i", 0.0768, 0, 0.8939], ["S", "4i", 0.0899, 0, 0.4158], ["S", "4i", 0.2456, 0, 0.8821], ["S", "4i", 0.4195, 0, 0.8466], ["S", "4i", 0.4219, 0, 0.3503]], "relaxed_in": "r²SCAN", "before_relaxation": {"source": "a guess, made by putting other elements into another crystal's structure, and relaxing or resizing it with learned potentials", "space_group": "C2/m", "cell": {"a": 19.446, "b": 3.505, "c": 12.111, "beta": 122.33}, "sites": [["In", "4i", 0.2334, 0, 0.3095], ["Cr", "2a", 0, 0, 0], ["Cr", "2c", 0, 0, 0.5], ["Cr", "4i", 0.3362, 0, 0.1118], ["Cr", "4i", 0.4816, 0, 0.7251], ["S", "4i", 0.0749, 0, 0.8914], ["S", "4i", 0.0921, 0, 0.4204], ["S", "4i", 0.2445, 0, 0.8814], ["S", "4i", 0.4178, 0, 0.8476], ["S", "4i", 0.4251, 0, 0.3484]]}}, "notes_on_the_results": {"notes": ["A learned potential took the relaxation's first steps, and DFT finished it. Its relaxation looked for no distortion of lower symmetry, except any that an order of spins or orbitals brings. A separate calculation of its harmonic phonons, in the same method, gave an imaginary mode. That may mean that the crystal would distort at 0 K, but in a metal or a magnet it can also be only an error of that calculation. These values are for the structure as given.", "Through its 6 S, In shares a face with 1 Cr, edges with 2 In and 3 Cr, and corners with 10 Cr. Through its 6 S, each Cr shares faces with 0 to 1 In and 0 to 1 Cr, edges with 0 to 2 In and 4 to 6 Cr, and corners with 1 to 6 In and 2 to 6 Cr (Cr–S–Cr 130 to 132°).", "The formation energy is relative to tetragonal In, antiferromagnetic bcc Cr and orthorhombic S₈.", "The InS in the mixture lies 5 meV per atom below a measured form, which is in space group Pnnm (COD 1540925).", "In its magnetic order, a distortion shifts atoms by up to 0.04 Å, which is averaged out in the structure that is given.", "Without a U, the gap in r²SCAN of a compound with moments on an open d shell can be several times too narrow."]}, "run_times": {"relaxation_and_ground_state": ["The learned potential PET-OMat, first guess at the structure, which DFT may not use (18 atoms): 8 s on 4 vCPUs (Intel Xeon).", "r²SCAN single point, 2 runs (18 atoms): 17 s (81 k-points, light settings) and 20 s (40 k-points, spin-polarised) on 4 vCPUs (AMD EPYC).", "r²SCAN single point, 42 runs (spin-polarised): from 8 s (18 atoms, 81 k-points, light settings) to 31 s (36 atoms, 40 k-points, light settings) on 16 vCPUs (AMD EPYC), summing to 10 min.", "r²SCAN relaxation, 7 runs (spin-polarised): from 21 s (18 atoms, 180 k-points, 2 steps) to 62 s (36 atoms, 90 k-points, 2 steps) on 16 vCPUs (AMD EPYC), summing to 4.0 min.", "r²SCAN single point with band energies, 4 runs (36 atoms, 90 k-points, spin-polarised): from 55 s (bands at 15 k-points) to 96 s (bands at 30 k-points) on 16 vCPUs (AMD EPYC), summing to 5.5 min.", "Together these used 5.4 vCPU-hours."]}}